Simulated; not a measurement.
{"material": "amorphous SiO₂/largely crystalline HfO₂ with an oxide layer of 50% Sn and 50% Te", "family": "dipole layers between amorphous silica and largely crystalline hafnia", "design": {"dopant": "Sn", "codopant": "Te", "share": 50}, "added_cations_1e14_per_cm2": {"Sn": 3.63, "Te": 3.63}, "method": "Learned potentials made this structure. NEP89 quenched the two films, and PET-MAD relaxed them, and then, with every mass set to 25 u, melted the middle of the stack at 5000 K, held it at 3200 K for 4.5 ps, cooled it to 1400 K in 9 ps and then to 100 K, and relaxed it. r²SCAN at 500 eV (PAW, Γ point, dipole correction) then relaxed it for up to 12 steps, towards 0.12 eV/Å. Atoms tagged 0 stayed where the potentials put them, and those tagged 2 moved as one body. The undoped stacks' and crystalline oxides' values were calculated beforehand in the DFT code, with the same PAW files. A threshold shift is the vacuum step of a blank, which is the same stack with a layer of HfO₂, less this stack's.", "check_against_measurements": "This method missed its check: for six elements, differences between mean shifts were 0.32 V off, where 0.25 was allowed and predicting no change gives 0.44. That supports a large change's direction, and not its size. The other quantities are unchecked. No measured shift was compared for Sn. No measured shift was compared for Te.", "limits": "There is no silicon channel, gate metal or fixed charge, and the layer was put at the interface by hand. The potentials have no explicit long-range electrostatics. PET-MAD's energies favour large dipoles more than r²SCAN's do, so it probably exaggerates differences between layers. The slab's free faces can set its gap. The melt's height is fixed by an assumed volume for each oxide, which the added thickness mostly repeats.", "note": "This is one small glass. Its step scatters from glass to glass by 0.6 to 1.2 V, depending on the layer, so only the mean of many is a prediction. A state's shares are as the DFT code divides it among the atoms, and another division would give other shares.", "zero_of_the_shifts": "The blank only adds HfO₂ to HfO₂, which should shift nothing, yet its vacuum step lies 0.26 ± 0.05 V from that of the stack with no layer, for an unknown cause. So the zero of these shifts is unsure by about that much, and those from the blank were mostly more negative than the measured ones.", "threshold_shift_of_all_cells_V": {"mean": -0.39, "standard_error": 0.078, "cells": 126, "mean_from_the_stack_with_no_layer": -0.134}, "r2SCAN": {"vacuum_step_hafnia_less_silica_eV": -1.265, "slab_gap_eV": 3.076, "highest_filled_state_shares": {"Si": 0.04, "O": 0.92, "Hf": 0.0, "Sn": 0.0, "Te": 0.03}, "lowest_empty_state_shares": {"Si": 0.04, "O": 0.46, "Hf": 0.0, "Sn": 0.05, "Te": 0.46}, "threshold_shift_V": -1.04, "largest_force_left_eV_per_angstrom": 0.065, "dopants": {"Sn": {"effective_coordination_number": 4.89, "oxygen_bond_angstrom": 2.012, "share_of_its_oxygens_on_Si": 0.72, "share_of_its_oxygens_on_Hf": 0.22}, "Te": {"effective_coordination_number": 3.1, "oxygen_bond_angstrom": 1.927, "share_of_its_oxygens_on_Si": 0.75, "share_of_its_oxygens_on_Hf": 0.0}}, "Si_O_Si_bridges": 35, "oxygens_on_one_Si": 27, "O_O_bonds": 0}, "structure_from_the_learned_potentials": {"cell_angstrom": [10.5, 10.5, 30.0], "elements": "Si O Si Si Si O O Si O O Si O O O O O Si O Si O O O O Si O Si Si O O O O Si O O O Si Si Si O O O Si Si Si Si O Si O O O O O O Si O O Si O O O O O O O O O Si O O Si O O Hf Hf O O O O Hf O Hf O O O O O O O Hf O O O O Hf Hf O O O Hf Hf O O Hf Hf O O O Hf O O O O O O O Hf Hf O Hf O O O O O O O O Hf O Hf O Hf Hf O O Hf O Hf O Hf O Hf Hf O Sn O O Sn O O O O Sn O O Te O O O O O O O Te O Te Te Sn", "tags": "000101000001100001110101011000110100001110110110101011000011010011101011212221211122111211212222122122212211221122212211112211121211211221221111111111111111111111111111", "positions_angstrom": [[4.517, 4.554, 6.344], [3.075, 4.313, 7.038], [4.161, 9.939, 6.362], [7.077, 0.652, 14.583], [8.043, 7.101, 6.427], [5.841, 0.63, 15.691], [4.951, 3.144, 5.688], [3.866, 0.668, 8.842], [1.1, 3.578, 8.704], [8.564, 9.489, 8.793], [5.426, 1.963, 6.705], [9.693, 10.026, 11.146], [2.893, 3.525, 12.504], [9.339, 2.092, 8.433], [1.422, 2.11, 6.597], [8.844, 5.83, 5.831], [1.598, 0.598, 7.178], [1.927, 3.213, 14.829], [5.384, 1.384, 17.064], [7.186, 2.169, 14.025], [9.036, 8.365, 6.489], [7.009, 5.366, 14.7], [6.899, 2.22, 7.27], [9.159, 6.178, 17.5], [2.257, 0.732, 8.656], [6.967, 8.638, 12.873], [8.8, 8.914, 10.354], [7.51, 6.721, 7.925], [4.508, 1.939, 8.059], [8.569, 0.456, 6.536], [2.715, 7.841, 13.331], [1.264, 7.542, 14.028], [5.689, 4.797, 7.451], [5.514, 7.893, 12.983], [2.621, 10.382, 6.142], [6.006, 6.187, 8.224], [9.541, 4.578, 6.546], [8.461, 1.982, 7.051], [3.728, 4.155, 10.13], [5.932, 5.566, 9.725], [0.828, 0.887, 13.275], [9.264, 9.726, 7.326], [2.122, 1.476, 17.444], [3.173, 6.604, 16.186], [1.624, 3.633, 7.151], [1.62, 0.699, 16.022], [3.236, 2.963, 14.006], [5.227, 0.574, 5.89], [3.76, 1.659, 17.089], [0.638, 4.596, 6.287], [4.263, 6.602, 14.955], [5.017, 7.252, 7.503], [1.982, 0.046, 18.473], [4.187, 7.081, 13.408], [9.304, 4.631, 8.18], [4.519, 5.859, 5.353], [5.155, 7.275, 5.876], [0.322, 10.137, 7.37], [6.696, 10.142, 13.376], [0.225, 6.636, 13.15], [6.736, 7.377, 5.492], [9.93, 4.52, 14.894], [4.384, 8.617, 5.455], [4.37, 9.854, 8.001], [7.488, 8.668, 11.303], [9.757, 3.844, 10.589], [3.986, 4.418, 11.766], [8.979, 3.137, 6.029], [2.888, 5.131, 16.809], [10.008, 3.449, 9.065], [1.664, 6.661, 15.366], [9.59, 7.46, 10.259], [3.697, 2.914, 23.126], [1.843, 6.459, 20.551], [8.94, 1.503, 22.641], [3.699, 1.542, 24.601], [1.95, 4.032, 22.824], [8.598, 5.607, 12.185], [0.198, 2.917, 23.122], [7.087, 0.139, 20.598], [5.463, 1.258, 20.546], [8.104, 7.967, 13.896], [5.446, 1.503, 22.64], [3.695, 6.802, 24.572], [4.008, 5.909, 12.302], [0.313, 0.115, 20.543], [0.94, 2.744, 17.267], [1.952, 9.289, 22.812], [5.464, 6.605, 20.458], [2.276, 2.393, 19.05], [7.198, 4.362, 24.645], [2.004, 4.92, 19.245], [3.694, 4.36, 24.647], [0.201, 8.172, 23.093], [5.446, 5.51, 24.21], [8.946, 4.029, 22.83], [6.279, 2.817, 16.936], [3.704, 9.598, 24.631], [8.951, 0.247, 24.218], [0.154, 9.167, 18.988], [5.446, 4.03, 22.835], [0.2, 4.362, 24.639], [7.2, 8.168, 23.097], [3.763, 4.004, 19.52], [0.197, 6.802, 24.564], [5.443, 6.757, 22.618], [3.694, 2.612, 21.08], [8.903, 6.578, 20.6], [5.455, 9.286, 22.815], [1.95, 6.762, 22.614], [5.323, 5.195, 18.961], [10.46, 5.189, 17.625], [7.195, 1.544, 24.602], [0.202, 9.6, 24.631], [0.2, 1.543, 24.592], [8.902, 1.255, 20.473], [3.702, 8.169, 23.094], [7.195, 6.802, 24.573], [7.056, 3.903, 19.115], [3.793, 0.022, 20.357], [7.196, 2.644, 20.962], [2.023, 9.683, 11.388], [8.942, 6.758, 22.615], [7.204, 9.599, 24.636], [7.278, 5.336, 20.554], [3.623, 7.866, 20.836], [1.788, 7.862, 19.105], [1.949, 5.51, 24.203], [8.902, 10.248, 19.044], [7.195, 2.916, 23.128], [0.31, 2.597, 20.929], [7.081, 9.308, 18.827], [8.947, 5.51, 24.205], [9.209, 6.91, 16.036], [7.253, 7.906, 20.838], [5.453, 0.248, 24.219], [1.954, 1.506, 22.639], [0.375, 3.669, 19.163], [8.95, 9.287, 22.813], [1.953, 0.248, 24.217], [5.72, 0.328, 18.311], [2.05, 1.106, 20.582], [3.515, 8.875, 18.936], [5.363, 2.694, 19.17], [6.402, 3.6, 15.066], [4.43, 1.179, 10.264], [3.467, 7.87, 17.131], [9.115, 8.986, 15.744], [5.398, 8.109, 19.048], [0.448, 8.869, 14.451], [5.515, 3.732, 11.791], [10.424, 5.282, 20.451], [8.807, 5.977, 14.194], [0.015, 9.188, 17.095], [9.252, 7.346, 18.695], [10.162, 5.846, 11.227], [3.748, 5.401, 20.945], [8.925, 2.802, 19.071], [8.525, 0.25, 15.161], [7.906, 5.245, 17.837], [0.1, 7.861, 20.978], [7.547, 8.863, 17.033], [4.542, 3.719, 14.534], [0.853, 0.537, 11.333], [3.502, 1.361, 13.917], [2.185, 0.027, 14.37], [5.498, 3.438, 9.893], [1.056, 4.454, 16.019]]}, "structure_after_r2SCAN": {"cell_angstrom": [10.5, 10.5, 30.0], "elements": "Si O Si Si Si O O Si O O Si O O O O O Si O Si O O O O Si O Si Si O O O O Si O O O Si Si Si O O O Si Si Si Si O Si O O O O O O Si O O Si O O O O O O O O O Si O O Si O O Hf Hf O O O O Hf O Hf O O O O O O O Hf O O O O Hf Hf O O O Hf Hf O O Hf Hf O O O Hf O O O O O O O Hf Hf O Hf O O O O O O O O Hf O Hf O Hf Hf O O Hf O Hf O Hf O Hf Hf O Sn O O Sn O O O O Sn O O Te O O O O O O O Te O Te Te Sn", "tags": "000101000001100001110101011000110100001110110110101011000011010011101011212221211122111211212222122122212211221122212211112211121211211221221111111111111111111111111111", "positions_angstrom": [[4.517, 4.554, 6.344], [3.075, 4.313, 7.038], [4.161, 9.939, 6.362], [6.506, 0.622, 14.264], [8.043, 7.101, 6.427], [5.297, 0.593, 15.397], [4.951, 3.144, 5.688], [3.866, 0.668, 8.842], [1.1, 3.578, 8.704], [8.564, 9.489, 8.793], [5.426, 1.963, 6.705], [9.39, 9.887, 11.275], [2.559, 3.381, 12.091], [9.339, 2.092, 8.433], [1.422, 2.11, 6.597], [8.844, 5.83, 5.831], [1.598, 0.598, 7.178], [1.342, 3.514, 14.302], [4.866, 1.389, 16.755], [6.592, 2.133, 13.686], [9.036, 8.365, 6.489], [6.457, 5.355, 14.42], [6.899, 2.22, 7.27], [8.659, 6.224, 17.216], [2.257, 0.732, 8.656], [6.446, 8.602, 12.574], [8.551, 8.858, 10.322], [7.51, 6.721, 7.925], [4.508, 1.939, 8.059], [8.569, 0.456, 6.536], [2.182, 7.842, 13.022], [0.77, 7.607, 13.806], [5.689, 4.797, 7.451], [4.999, 7.834, 12.597], [2.621, 10.382, 6.142], [6.006, 6.187, 8.224], [9.541, 4.578, 6.546], [8.461, 1.982, 7.051], [3.693, 4.136, 9.866], [5.922, 5.572, 9.727], [0.246, 1.035, 13.184], [9.264, 9.726, 7.326], [1.622, 1.53, 17.164], [2.694, 6.656, 15.913], [1.624, 3.633, 7.151], [1.083, 0.808, 15.748], [2.703, 3.026, 13.688], [5.227, 0.574, 5.89], [3.255, 1.692, 16.806], [0.638, 4.596, 6.287], [3.756, 6.666, 14.657], [5.017, 7.252, 7.503], [1.471, 0.09, 18.182], [3.657, 7.081, 13.097], [9.304, 4.631, 8.18], [4.519, 5.859, 5.353], [5.155, 7.275, 5.876], [0.322, 10.137, 7.37], [6.118, 10.092, 13.079], [-0.28, 6.642, 13.008], [6.736, 7.377, 5.492], [9.343, 4.539, 14.735], [4.384, 8.617, 5.455], [4.37, 9.854, 8.001], [7.104, 8.651, 11.055], [9.681, 3.736, 10.59], [3.648, 4.388, 11.514], [8.979, 3.137, 6.029], [2.406, 5.177, 16.522], [10.008, 3.449, 9.065], [1.166, 6.764, 15.156], [9.326, 7.416, 10.232], [3.194, 2.942, 22.834], [1.339, 6.513, 20.257], [8.438, 1.531, 22.349], [3.196, 1.569, 24.308], [1.447, 4.059, 22.532], [8.248, 5.487, 11.958], [-0.304, 2.945, 22.829], [6.572, 0.188, 20.307], [4.948, 1.308, 20.254], [7.556, 7.938, 13.619], [4.943, 1.531, 22.348], [3.192, 6.829, 24.279], [3.42, 5.872, 12.034], [-0.194, 0.157, 20.253], [0.48, 2.844, 16.95], [1.45, 9.316, 22.52], [4.971, 6.634, 20.164], [1.758, 2.43, 18.75], [6.695, 4.39, 24.352], [1.5, 4.965, 18.974], [3.191, 4.387, 24.354], [-0.302, 8.199, 22.8], [4.943, 5.537, 23.918], [8.443, 4.056, 22.537], [5.766, 2.806, 16.606], [3.201, 9.625, 24.338], [8.448, 0.275, 23.926], [-0.344, 9.222, 18.677], [4.943, 4.057, 22.542], [-0.303, 4.39, 24.347], [6.698, 8.196, 22.804], [3.264, 4.057, 19.214], [-0.306, 6.829, 24.272], [4.94, 6.784, 22.326], [3.183, 2.658, 20.778], [8.407, 6.629, 20.307], [4.952, 9.314, 22.523], [1.447, 6.789, 22.322], [4.831, 5.242, 18.664], [9.98, 5.267, 17.358], [6.692, 1.571, 24.31], [-0.301, 9.627, 24.338], [-0.303, 1.57, 24.299], [8.398, 1.288, 20.184], [3.199, 8.197, 22.802], [6.692, 6.83, 24.281], [6.567, 3.942, 18.831], [3.286, 0.074, 20.066], [6.693, 2.688, 20.673], [1.733, 10.055, 11.561], [8.439, 6.786, 22.323], [6.702, 9.626, 24.343], [6.786, 5.379, 20.257], [3.113, 7.906, 20.545], [1.292, 7.915, 18.809], [1.446, 5.537, 23.911], [8.393, 10.285, 18.772], [6.692, 2.943, 22.835], [-0.18, 2.642, 20.638], [6.572, 9.348, 18.551], [8.444, 5.537, 23.913], [8.691, 6.958, 15.754], [6.756, 7.948, 20.552], [4.95, 0.275, 23.927], [1.451, 1.533, 22.347], [-0.135, 3.725, 18.874], [8.447, 9.314, 22.521], [1.45, 0.275, 23.924], [5.2, 0.355, 18.018], [1.538, 1.153, 20.296], [3.026, 8.921, 18.657], [4.873, 2.741, 18.874], [5.852, 3.58, 14.73], [4.452, 1.129, 10.262], [3.0, 7.924, 16.85], [8.579, 9.026, 15.456], [4.9, 8.145, 18.775], [-0.079, 8.928, 14.166], [5.218, 3.866, 11.769], [9.904, 5.317, 20.154], [8.253, 5.967, 13.953], [-0.522, 9.282, 16.791], [8.753, 7.396, 18.401], [9.889, 5.8, 11.162], [3.259, 5.447, 20.639], [8.429, 2.837, 18.785], [7.975, 0.255, 14.808], [7.419, 5.276, 17.552], [-0.398, 7.895, 20.685], [7.032, 8.912, 16.754], [3.982, 3.786, 14.279], [0.34, 0.663, 11.3], [2.948, 1.427, 13.771], [1.665, 0.068, 14.135], [5.495, 3.494, 9.915], [0.55, 4.528, 15.738]]}, "run_times": ["melt and quench of 2 cells with the learned potential PET-MAD, 64 runs (168 atoms): 2,907 to 5,144 s each on 4 vCPUs (AMD EPYC).", "r²SCAN relaxation, 128 runs (168 atoms): 144 to 926 s each on 16 vCPUs (AMD EPYC, Intel Xeon).", "HSE06 single point, 4 runs (168 atoms): 432 to 620 s each on 16 vCPUs (AMD EPYC)."]}